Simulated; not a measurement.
{"series": "Responses to fields and strains: Fluorite oxides with 1 Sr on cation sites and 1 anion vacancy, in a cell of 32 formula units, as a (001) film at -3% strain", "what_changes": "the host", "about": "These values are gathered from the members' own records, and the series may have further members that aren't given here. A pair of members is compared in the methods that have both. The methods disagree on it if two put it in opposite orders, each by more than any stated margin, and it's otherwise too close to tell if one is within that margin. Signs are counted likewise. A percentage is null where the mean size is within the margin. Agreement between methods doesn't show that they're right.", "quantities": [{"quantity": "the polar phase's static permittivity normal to the film", "methods_and_checks": ["DFT, for one domain at 0 K, from structures that the learned potential PET-MAD proposed. Each functional has its own relaxations. Against measurements, the static permittivity of stress-free cells in r²SCAN+rVV10 had errors of −31 to +145% (8 values) in HfO2 and its alloys and −11 to +27% (6 values) in ZrO2 and its alloys."], "members": [{"member": "Hf0.5Zr0.5O2", "r²SCAN+rVV10": 24.3, "r²SCAN": 24.5, "PBEsol": 25.1, "LDA": 24.4}, {"member": "HfO2", "r²SCAN+rVV10": 21.3, "r²SCAN": 21.6, "PBEsol": 22.1, "LDA": 21.2}, {"member": "ZrO2", "r²SCAN+rVV10": 27.2, "r²SCAN": 27.4, "PBEsol": 27.9, "LDA": 27.3}], "agreement": {"margin": 0.3, "all methods": {"on_each_member's_sign": {"agree": 3, "disagree": 0}, "on_each_pair's_order": {"agree": 3, "disagree": 0}}, "r²SCAN against r²SCAN+rVV10": {"on_each_member's_sign": {"agree": 3, "disagree": 0}, "on_each_pair's_order": {"agree": 3, "disagree": 0}, "mean_difference": 0.233, "mean_absolute_difference_as_percent_of_the_mean_size": 1.0, "mean_absolute_difference_in_changes_between_members_as_percent_of_their_mean_size": 1.7}, "PBEsol against r²SCAN+rVV10": {"on_each_member's_sign": {"agree": 3, "disagree": 0}, "on_each_pair's_order": {"agree": 3, "disagree": 0}, "mean_difference": 0.767, "mean_absolute_difference_as_percent_of_the_mean_size": 3.2, "mean_absolute_difference_in_changes_between_members_as_percent_of_their_mean_size": 1.7}, "LDA against r²SCAN+rVV10": {"on_each_member's_sign": {"agree": 3, "disagree": 0}, "on_each_pair's_order": {"agree": 3, "disagree": 0}, "mean_difference": 0.0333, "mean_absolute_difference_as_percent_of_the_mean_size": 0.4, "mean_absolute_difference_in_changes_between_members_as_percent_of_their_mean_size": 3.4}}}, {"quantity": "the polar phase's e33, in C/m²", "methods_and_checks": ["DFT, for one domain at 0 K, from structures that the learned potential PET-MAD proposed. Each functional has its own relaxations. Signs are for an axis along the polarisation, as counted from the fluorite structure. This quantity wasn't checked against measurements in HfO2 or ZrO2."], "members": [{"member": "Hf0.5Zr0.5O2", "r²SCAN+rVV10": -0.69, "r²SCAN": -0.43, "PBEsol": -0.58, "LDA": -0.91}, {"member": "HfO2", "r²SCAN+rVV10": -0.62, "r²SCAN": -0.41, "PBEsol": -0.53, "LDA": -0.77}, {"member": "ZrO2", "r²SCAN+rVV10": -0.75, "r²SCAN": -0.45, "PBEsol": -0.64, "LDA": -1.05}], "agreement": {"margin": 0.015, "all methods": {"on_each_member's_sign": {"agree": 3, "disagree": 0}, "on_each_pair's_order": {"agree": 3, "disagree": 0}}, "r²SCAN against r²SCAN+rVV10": {"on_each_member's_sign": {"agree": 3, "disagree": 0}, "on_each_pair's_order": {"agree": 3, "disagree": 0}, "mean_difference": 0.257, "mean_absolute_difference_as_percent_of_the_mean_size": 37.4, "mean_absolute_difference_in_changes_between_members_as_percent_of_their_mean_size": 69.2}, "PBEsol against r²SCAN+rVV10": {"on_each_member's_sign": {"agree": 3, "disagree": 0}, "on_each_pair's_order": {"agree": 3, "disagree": 0}, "mean_difference": 0.103, "mean_absolute_difference_as_percent_of_the_mean_size": 15.0, "mean_absolute_difference_in_changes_between_members_as_percent_of_their_mean_size": 15.4}, "LDA against r²SCAN+rVV10": {"on_each_member's_sign": {"agree": 3, "disagree": 0}, "on_each_pair's_order": {"agree": 3, "disagree": 0}, "mean_difference": -0.223, "mean_absolute_difference_as_percent_of_the_mean_size": 32.5, "mean_absolute_difference_in_changes_between_members_as_percent_of_their_mean_size": 115.4}}}, {"quantity": "the polar phase's d33 with its plane clamped, in pm/V", "methods_and_checks": ["DFT, for one domain at 0 K, from structures that the learned potential PET-MAD proposed. Each functional has its own relaxations. Signs are for an axis along the polarisation, as counted from the fluorite structure. This quantity wasn't checked against measurements in HfO2 or ZrO2."], "members": [{"member": "Hf0.5Zr0.5O2", "r²SCAN+rVV10": -1.71, "r²SCAN": -1.07, "PBEsol": -1.49, "LDA": -2.24}, {"member": "HfO2", "r²SCAN+rVV10": -1.45, "r²SCAN": -0.96, "PBEsol": -1.3, "LDA": -1.8}, {"member": "ZrO2", "r²SCAN+rVV10": -1.92, "r²SCAN": -1.14, "PBEsol": -1.67, "LDA": -2.65}], "agreement": {"margin": 0.05, "all methods": {"on_each_member's_sign": {"agree": 3, "disagree": 0}, "on_each_pair's_order": {"agree": 3, "disagree": 0}}, "r²SCAN against r²SCAN+rVV10": {"on_each_member's_sign": {"agree": 3, "disagree": 0}, "on_each_pair's_order": {"agree": 3, "disagree": 0}, "mean_difference": 0.637, "mean_absolute_difference_as_percent_of_the_mean_size": 37.6, "mean_absolute_difference_in_changes_between_members_as_percent_of_their_mean_size": 61.7}, "PBEsol against r²SCAN+rVV10": {"on_each_member's_sign": {"agree": 3, "disagree": 0}, "on_each_pair's_order": {"agree": 3, "disagree": 0}, "mean_difference": 0.207, "mean_absolute_difference_as_percent_of_the_mean_size": 12.2, "mean_absolute_difference_in_changes_between_members_as_percent_of_their_mean_size": 21.3}, "LDA against r²SCAN+rVV10": {"on_each_member's_sign": {"agree": 3, "disagree": 0}, "on_each_pair's_order": {"agree": 3, "disagree": 0}, "mean_difference": -0.537, "mean_absolute_difference_as_percent_of_the_mean_size": 31.7, "mean_absolute_difference_in_changes_between_members_as_percent_of_their_mean_size": 80.9}}}, {"quantity": "the tetragonal phase's static permittivity normal to the film, with its fourfold axis along the film's normal", "methods_and_checks": ["DFT, for one domain at 0 K, from structures that the learned potential PET-MAD proposed. Each functional has its own relaxations. Against measurements, the static permittivity of stress-free cells in r²SCAN+rVV10 had errors of −31 to +145% (8 values) in HfO2 and its alloys and −11 to +27% (6 values) in ZrO2 and its alloys."], "members": [{"member": "Hf0.5Zr0.5O2", "note": "In r²SCAN the tetragonal cell has distorted with the cell's own period, and only 55% of the Hf and Zr that could have eight bonds keep them. That can halve its permittivity. The other methods are in a less distorted form. The tetragonal phase's atoms moved further after its cell was relaxed, which leaves a stress of 1.0 GPa in r²SCAN.", "r²SCAN+rVV10": 20.3, "r²SCAN": 21.1, "PBEsol": 21.3, "LDA": 21.0}, {"member": "HfO2", "note": "In every method the tetragonal cell has distorted with the cell's own period, and only 26 to 44% of the Hf and Zr that could have eight bonds keep them. That can halve its permittivity.", "r²SCAN+rVV10": 26.5, "r²SCAN": 26.1, "PBEsol": 30.7, "LDA": 34.7}, {"member": "ZrO2", "r²SCAN+rVV10": 20.1, "r²SCAN": 20.1, "PBEsol": 21.3, "LDA": 21.5}], "agreement": {"margin": 0.3, "all methods": {"on_each_member's_sign": {"agree": 3, "disagree": 0}, "on_each_pair's_order": {"agree": 2, "disagree": 1}}, "r²SCAN against r²SCAN+rVV10": {"on_each_member's_sign": {"agree": 3, "disagree": 0}, "on_each_pair's_order": {"agree": 2, "disagree": 0, "too_close_to_tell": 1}, "mean_difference": 0.133, "mean_absolute_difference_as_percent_of_the_mean_size": 1.8, "mean_absolute_difference_in_changes_between_members_as_percent_of_their_mean_size": 18.7}, "PBEsol against r²SCAN+rVV10": {"on_each_member's_sign": {"agree": 3, "disagree": 0}, "on_each_pair's_order": {"agree": 2, "disagree": 0, "too_close_to_tell": 1}, "mean_difference": 2.13, "mean_absolute_difference_as_percent_of_the_mean_size": 9.6, "mean_absolute_difference_in_changes_between_members_as_percent_of_their_mean_size": 50.0}, "LDA against r²SCAN+rVV10": {"on_each_member's_sign": {"agree": 3, "disagree": 0}, "on_each_pair's_order": {"agree": 2, "disagree": 0, "too_close_to_tell": 1}, "mean_difference": 3.43, "mean_absolute_difference_as_percent_of_the_mean_size": 15.4, "mean_absolute_difference_in_changes_between_members_as_percent_of_their_mean_size": 117.2}}}, {"quantity": "the monoclinic phase's static permittivity normal to the film, with its long axis (when stress-free) along the film's normal and its twofold axis in the film's plane", "methods_and_checks": ["DFT, for one domain at 0 K, from structures that the learned potential PET-MAD proposed. Each functional has its own relaxations. Against measurements, the static permittivity of stress-free cells in r²SCAN+rVV10 had errors of −31 to +145% (8 values) in HfO2 and its alloys and −11 to +27% (6 values) in ZrO2 and its alloys."], "members": [{"member": "Hf0.5Zr0.5O2", "r²SCAN+rVV10": 15.5, "r²SCAN": 15.7, "PBEsol": 16.0, "LDA": 15.3}, {"member": "HfO2", "r²SCAN+rVV10": 14.7, "r²SCAN": 14.9, "PBEsol": 15.2, "LDA": 14.6}, {"member": "ZrO2", "r²SCAN+rVV10": 16.5, "r²SCAN": 16.5, "PBEsol": 16.8, "LDA": 16.0}], "agreement": {"margin": 0.2, "all methods": {"on_each_member's_sign": {"agree": 3, "disagree": 0}, "on_each_pair's_order": {"agree": 3, "disagree": 0}}, "r²SCAN against r²SCAN+rVV10": {"on_each_member's_sign": {"agree": 3, "disagree": 0}, "on_each_pair's_order": {"agree": 3, "disagree": 0}, "mean_difference": 0.133, "mean_absolute_difference_as_percent_of_the_mean_size": 0.9, "mean_absolute_difference_in_changes_between_members_as_percent_of_their_mean_size": 11.1}, "PBEsol against r²SCAN+rVV10": {"on_each_member's_sign": {"agree": 3, "disagree": 0}, "on_each_pair's_order": {"agree": 3, "disagree": 0}, "mean_difference": 0.433, "mean_absolute_difference_as_percent_of_the_mean_size": 2.8, "mean_absolute_difference_in_changes_between_members_as_percent_of_their_mean_size": 11.1}, "LDA against r²SCAN+rVV10": {"on_each_member's_sign": {"agree": 3, "disagree": 0}, "on_each_pair's_order": {"agree": 3, "disagree": 0}, "mean_difference": -0.267, "mean_absolute_difference_as_percent_of_the_mean_size": 1.7, "mean_absolute_difference_in_changes_between_members_as_percent_of_their_mean_size": 22.2}}}]}